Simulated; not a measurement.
{"formula": "C42H22N8O2", "space_group": "C2", "property": "Bader charges", "method": {"name": "r²SCAN+rVV10, with Bader's analysis of the density", "program": "our DFT code", "known_error": "In our tests on over 100 crystals, our DFT code's and VASP's mean charges of an element differed by 0.01 e in the median, and by about 0.3 e at most, in perchlorates, where our DFT code's match a calculation with all the electrons."}, "notes": ["Sites are numbered by element in the order of the structure's list, and are given only where an element's atoms differ by 0.05 e or more.", "A Bader charge is not an oxidation state: in a salt it's usually smaller, and in an alloy it also counts how the atoms share the space.", "Our own script averages the atoms' charges, and gives any maximum of the density on a bond between two like atoms of a non-metal or metalloid to those atoms."], "caution": "The crystal's structure or ground state is in some doubt; see the notes after the results.", "structure": {"cell": {"a": 26.349, "b": 7.075, "c": 8.709, "beta": 100.78}, "sites": [["C", "4c", 0.0284, 0, 0.0069], ["C", "4c", 0.0425, 0.8363, 0.2647], ["C", "4c", 0.0504, 0.0861, 0.8916], ["C", "4c", 0.0615, 0.9197, 0.1386], ["C", "4c", 0.0754, 0.7771, 0.3968], ["C", "4c", 0.0866, 0.2912, 0.4267], ["C", "4c", 0.0905, 0.4165, 0.169], ["C", "4c", 0.0947, 0.5501, 0.9146], ["C", "4c", 0.1043, 0.0785, 0.896], ["C", "4c", 0.1154, 0.345, 0.3118], ["C", "4c", 0.1163, 0.9259, 0.149], ["C", "4c", 0.1198, 0.4805, 0.0623], ["C", "4c", 0.1298, 0.7915, 0.4113], ["C", "4c", 0.1365, 0.0005, 0.022], ["C", "4c", 0.1492, 0.8611, 0.2865], ["C", "4c", 0.164, 0.7313, 0.5602], ["C", "4c", 0.1698, 0.3329, 0.3481], ["C", "4c", 0.1743, 0.4726, 0.0997], ["C", "4c", 0.1942, 0.2577, 0.4948], ["C", "4c", 0.1991, 0.3967, 0.2414], ["C", "4c", 0.2043, 0.5437, 0.993], ["H", "4c", 0.0013, 0.8213, 0.2571], ["H", "4c", 0.0365, 0.2145, 0.6925], ["H", "4c", 0.0487, 0.4215, 0.1426], ["H", "4c", 0.0598, 0.7177, 0.4933], ["H", "4c", 0.1199, 0.1406, 0.8007], ["H", "4c", 0.1495, 0.604, 0.6084], ["H", "4c", 0.1654, 0.8401, 0.6504], ["H", "4c", 0.178, 1.0003, 0.0277], ["H", "4c", 0.1908, 0.8686, 0.2921], ["H", "4c", 0.2034, 0.7049, 0.5436], ["H", "4c", 0.2407, 0.3897, 0.268], ["O", "4c", 0.0188, 0.182, 0.7786], ["N", "4c", 0.0652, 0.2538, 0.5265], ["N", "4c", 0.0742, 0.6019, 0.7928], ["N", "4c", 0.2132, 0.1978, 0.6155], ["N", "4c", 0.2286, 0.6043, 0.9069]], "relaxed_in": "r²SCAN+rVV10", "starting_structure": "a measured one from the Crystallography Open Database"}, "values": {"mean_charges_e": {"C": 0.23, "H": 0.12, "O": -1.22, "N": -1.23}, "charges_of_unlike_sites_e": {"C1": 0.02, "C2": -0.04, "C3": 0.55, "C4": -0.02, "C5": -0.06, "C6": 0.99, "C7": 0.08, "C8": 0.95, "C9": -0.05, "C10": 0.14, "C11": -0.03, "C12": 0.14, "C13": -0.02, "C14": -0.04, "C15": -0.07, "C16": -0.01, "C17": 0.13, "C18": 0.14, "C19": 0.95, "C20": 0.08, "C21": 0.96, "H1": 0.08, "H2": 0.64, "H3": 0.15, "H4": 0.07, "H5": 0.06, "H6": 0.03, "H7": 0.04, "H8": 0.07, "H9": 0.05, "H10": 0.01, "H11": 0.15}, "mean_basin_volumes_Å3": {"C": 9.7, "H": 6.3, "O": 16.1, "N": 23.2}}, "ground_state": {"method": "r²SCAN+rVV10", "program": "our DFT code", "energy_above_hull_meV_per_atom": 305, "magnetic_order": "none"}, "notes_on_the_results": {"notes": ["The basins leave out 4% of the cell, where the density is under 0.001 electrons per bohr³.", "The remaining notes are on the crystal's structure and ground state.", "In our tests on crystals of molecules, so narrow a gap in r²SCAN+rVV10 was typically 25 to 40% narrower than HSE06's, which may itself be too narrow."]}, "run_times": {"this_property": ["Our DFT code, r²SCAN+rVV10 single point with Bader charges (74 atoms, 64 k-points): 43 s on 16 vCPUs (AMD EPYC)."]}}